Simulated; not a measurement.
{"formula": "LuCrO4Cl", "space_group": "C2/m", "property": "electric field gradients and quadrupole couplings", "method": {"name": "r²SCAN", "program": "dft", "known_error": "In our tests on 74 crystals, 83 quadrupole couplings of various elements lay typically 10% from the measured ones, and within 25% four times in five, though small ones can be far off."}, "notes": ["The gradients are for atoms at rest. Vzz is the tensor's principal value of largest size. A coupling is the size of eQVzz/h, for the isotope's tabulated quadrupole moment Q (Stone, IAEA, INDC(NDS)-0833, 2021). A site's number counts its element's sites in the structure's order.", "Spin–orbit coupling is left out, which can move the gradients at and beside Lu. In our tests it moved some heavy elements' by next to nothing, and Bi's in Bi₂Se₃ by over half.", "The remaining notes are on the crystal's structure and ground state.", "The gap in r²SCAN is typically 20 to 30% too narrow, by our tests."], "caution": "Some of these results are doubtful; see the notes after them.", "structure": {"cell": {"a": 9.771, "b": 6.995, "c": 6.527, "beta": 105.61}, "sites": [["Lu", "4i", 0.2238, 0, 0.1131], ["Cr", "4i", 0.3613, 0, 0.7306], ["Cl", "4i", 0.0145, 0, 0.7614], ["O", "4i", 0.2871, 0, 0.4784], ["O", "4i", 0.4678, 0, 0.2265], ["O", "8j", 0.1913, 0.3147, 0.1482]], "relaxed_in": "r²SCAN", "starting_structure": "a guess, made by putting other elements into a known structure and scaling its cell"}, "values": {"sites": {"Lu": {"Vzz_1e21_V_per_m2": -5.85, "asymmetry": 0.96, "isotope": "175Lu", "quadrupole_coupling_size_MHz": 494, "highest_NQR_line_MHz": 95.3}, "Cr": {"Vzz_1e21_V_per_m2": 3.44, "asymmetry": 0.5, "isotope": "53Cr", "quadrupole_coupling_size_MHz": 12.5, "highest_NQR_line_MHz": 6.49}, "Cl": {"Vzz_1e21_V_per_m2": 5.15, "asymmetry": 0.43, "Vzz_axis": "towards a neighbouring O", "isotope": "35Cl", "quadrupole_coupling_size_MHz": 10.2, "highest_NQR_line_MHz": 5.24}, "O1": {"Vzz_1e21_V_per_m2": 3.59, "asymmetry": 0.94, "isotope": "17O", "quadrupole_coupling_size_MHz": 2.22, "highest_NQR_line_MHz": 0.593}, "O2": {"Vzz_1e21_V_per_m2": 3.7, "asymmetry": 0.94, "isotope": "17O", "quadrupole_coupling_size_MHz": 2.29, "highest_NQR_line_MHz": 0.611}, "O3": {"Vzz_1e21_V_per_m2": 4.68, "asymmetry": 0.86, "isotope": "17O", "quadrupole_coupling_size_MHz": 2.9, "highest_NQR_line_MHz": 0.785}}}, "ground_state": {"method": "r²SCAN", "program": "dft", "energy_above_hull_meV_per_atom": 0, "magnetic_order": "none"}, "notes_on_the_results": {"notes": ["By Löwdin's projections, Cl's p orbital along the axis of Vzz holds 1.75 electrons, and the two across it 1.85 each on average. These counts move charge from anions to cations, so they compare only between sites with like neighbours, and to about 0.03 electron. In our tests an imbalance of under 0.2 electron followed the gradient poorly.", "Where the asymmetry is near 1, Vzz's sign and axis say little."]}, "run_times": {"this_property": ["r²SCAN single point with electric field gradients (14 atoms, 180 k-points): 37 s on 4 vCPUs (Intel Xeon).", "r²SCAN single point (14 atoms, 180 k-points): 74 s on 4 vCPUs (Intel Xeon).", "Together these used 7.4 vCPU-minutes."]}}